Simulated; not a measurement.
{"formula": "IrO2", "space_group": "P4_2/mnm", "property": "relaxed structure and ground state", "method": {"name": "optB88-vdW", "program": "VASP 6.6.1", "in_general": "The crystal is relaxed with density functional theory in VASP, a plane-wave PAW code, using optB88-vdW, a nonlocal van der Waals functional, with spin. DFT starts from a learned potential's guess (PET-MAD or PET-OMat) where that lies near the starting structure, and from the starting structure too where the guess goes far. A few collinear magnetic orders are tried wherever a moment survives, and the relaxation keeps the starting symmetry unless such an order lowers it. All this is at 0 K, for perfectly ordered crystals, without zero-point energy, spin–orbit coupling or a Hubbard U. VASP gives the energies, forces and stresses, and our own optimiser moves the atoms and the cell, with the stress corrected for the finite cutoff."}, "structure": {"cell": {"a": 4.52, "c": 3.189}, "sites": [["Ir", "2a", 0, 0, 0], ["O", "4f", 0.3085, 0.3085, 0]], "relaxed_in": "optB88-vdW", "starting_structure": "a measured one from the Crystallography Open Database", "before_relaxation": {"space_group": "P4_2/mnm", "cell": {"a": 4.505, "c": 3.159}, "sites": [["Ir", "2a", 0, 0, 0], ["O", "4f", 0.3077, 0.3077, 0]]}}, "values": {"volume_Å3_per_atom": 10.86, "density_g_per_cm3": 11.43, "formation_energy_eV_per_atom": -1.026, "band_gap_eV": 0.0, "magnetic_order": "none"}, "measured": ["Measured at an unlisted temperature: a = 4.505 Å and c = 3.159 Å (Bolzan et al., Acta Crystallographica B, 1997; COD 2101854). The relaxed volume is 1.6% larger. In the measured cell, the relaxed fractional coordinates put every atom within 0.01 Å of its measured place."], "notes_on_the_results": {"notes": ["Relaxed IrO₂: space group P4_2/mnm, 6 atoms in the primitive cell, 10.86 Å³ per atom, 11.43 g/cm³", "Neighbours: Ir has 6 O (2 at 1.97 and 4 at 2.01 Å) [IrO₆ octahedron, angles 75 to 105°]. O has 3 Ir (1 at 1.97 and 2 at 2.01 Å). The shortest Ir–Ir distance is 3.19 Å.", "Formation energy: −1.026 eV per atom, from fcc Ir (space group Fm-3m) and O₂ molecules.", "Magnetism: no moments. No lower state came from starting with parallel or opposed spins.", "Band gap (optB88-vdW): none, so it is a metal. The density of states at the Fermi level, averaged over about 0.1 eV, is 0.50 per eV per atom."]}, "run_times": {"this_calculation": ["VASP, optB88-vdW single point, 10 runs: from 17 s (6 atoms, 200 k-points, light settings) to 1.9 min (12 atoms, 96 k-points, spin-polarised, light settings) on 16 vCPUs, summing to 8.7 min.", "The learned potential PET-OMat, finite-difference Hessian to precondition DFT's relaxation, 2 runs (6 atoms): 8 to 10 s each on 4 vCPUs (AMD EPYC).", "VASP, optB88-vdW relaxation, 2 runs (6 atoms, 3 steps): 59 s (300 k-points) and 61 s (686 k-points) on 16 vCPUs (AMD EPYC).", "VASP, optB88-vdW single point with band energies (6 atoms, 648 k-points, bands at 183 k-points): 56 s on 16 vCPUs (Intel Xeon).", "Together these used 3.1 vCPU-hours."]}}